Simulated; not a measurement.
{"formula": "Li6ZnO4", "space_group": "P4_2/nmc", "property": "spin–orbit splittings at the band edges", "method": {"name": "r²SCAN with spin–orbit coupling", "program": "dft", "known_error": "In our tests on 11 semiconductors with no atom heavier than tellurium, r²SCAN's split-off energies were typically 5% under the measured ones (in Carrier and Wei, arXiv:cond-mat/0403409), while its gaps are usually too narrow, and its spin splittings have had only one test against measurement (Sakano et al., arXiv:1205.3005)."}, "notes": ["The bands, and so the gap, were made self-consistent with spin–orbit coupling, with no atom moved.", "The crystal has an inversion, which with time reversal keeps every level twofold, so no band's spins are split.", "The remaining notes are on the crystal's structure and ground state.", "The gap in r²SCAN is typically 20 to 30% too narrow, by our tests."], "values": {"r²SCAN_gap_without_the_coupling_eV": 4.34, "r²SCAN_gap_with_the_coupling_eV": 4.34, "valence_top_at": "Γ", "conduction_bottom_at": "Γ", "valence_spin_splitting_meV": 0, "valence_spin_splitting_coefficient_α_eV_Å": 0, "conduction_spin_splitting_meV": 0, "conduction_spin_splitting_coefficient_α_eV_Å": 0}, "structure": {"origin_choice": 2, "cell": {"a": 6.486, "c": 4.621}, "sites": [["Li", "4d", 0.25, 0.25, 0.2063], ["Li", "8f", 0.532, 0.468, 0.25], ["Zn", "2a", 0.75, 0.25, 0.75], ["O", "8g", 0.25, 0.0134, 0.4669]], "relaxed_in": "r²SCAN", "starting_structure": "a calculated one from the Materials Project"}, "ground_state": {"method": "r²SCAN", "program": "dft", "energy_above_hull_meV_per_atom": 0, "magnetic_order": "none"}, "notes_on_the_results": {"notes": ["Without the coupling, the valence edge at Γ has three levels within 102 meV. With it, the second pair of levels there lies 99 meV lower than the first, and the third 105 meV lower. The closest fit to one threefold level has a split-off energy of 9.7 meV. That doesn't count as a value, since unrelated levels can fit so small an energy by chance.", "Without the coupling, the conduction edge isn't a threefold level that lies clear of the other bands, so it gets no split-off energy."]}, "run_times": {"this_property": ["r²SCAN+SOC single point with band energies (22 atoms, 48 k-points, with a search for the band edges over many further k-points): 8 s on 16 vCPUs (AMD EPYC)."]}}